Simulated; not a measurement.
{"formula": "CoNi2Ir3", "space_group": "C2/m", "property": "magnetic ground state among collinear orders", "method": {"name": "r²SCAN", "program": "dft", "known_error": "On metals of V to Ni other than oxides and halides in our tests, it told rightly whether a magnet has a net moment or is an antiferromagnet in 82 of 96, made strong magnets' net moments 14% too large on average, and gave moments to 13 of 22 that have no magnetic order. Its competing phases and elements may have used any of our builds. Put on one zero, their energies agreed within 0.13 meV per atom in nine of ten, but about one magnetic run in fifty ended in another state."}, "notes": ["The moments are spins alone, and a site's is that within a sphere whose radius is about 0.4 of its atom's shortest bond.", "A label such as Ir1 counts that element's sites, in the structure's order.", "The values with spin–orbit coupling rest on a further run, with no atom moved and the spins started along c. All the others leave it out.", "Moments that are too large can reverse the polarisation's sign, as they do in iron.", "r²SCAN puts the magnetic metals Cr, Fe and Co too low in energy beside many of their compounds, so one that has been made can seem unstable, most of all where that element is among its competing phases.", "In our tests r²SCAN made most magnetic metals' net moments too large, a few by over half. A weak moment can be several times too large, and even a large one may not be real."], "caution": "Some of these results are doubtful; see the notes after them.", "values": {"magnetic_order": "ferromagnetic", "kind_of_order_is_decided_in_this_method": true, "net_moment_μB_per_formula_unit": 4.82, "magnetisation_T": 0.73, "site_moments_μB": {"Co": 2.12, "Ni": 0.82, "Ir1": 0.43, "Ir2": 0.42}, "spin_polarisation_at_fermi_level_percent": -12, "with_spin_orbit": {"sizes_of_spin_moments_μB": {"Co": 2.09, "Ni": 0.79, "Ir": 0.37}, "net_spin_moment_μB_per_formula_unit": 4.55}, "without_it_on_the_same_k_points": {"sizes_of_spin_moments_μB": {"Co": 2.12, "Ni": 0.83, "Ir": 0.43}, "net_spin_moment_μB_per_formula_unit": 4.87}, "list_of_orders": [{"order": "parallel spins", "energy_meV_per_magnetic_atom": 0}, {"order": "spins opposed in none of the Co–Ni pairs at 2.64 Å, half of the Ni–Ni pairs at 2.68 Å and half at 4.44 Å", "energy_meV_per_magnetic_atom": 12.7}, {"order": "spins opposed in none of the Co–Ni pairs at 2.64 Å, all of the Ni–Ni pairs at 2.68 Å and all at 4.44 Å", "energy_meV_per_magnetic_atom": 18.9}, {"order": "spins opposed in all of the Co–Ni pairs at 2.64 Å, all of the Ni–Ni pairs at 2.68 Å and all at 4.44 Å (0.4 μB on Ni)", "energy_meV_per_magnetic_atom": 40}]}, "structure": {"cell": {"a": 11.37, "b": 2.648, "c": 5.189, "beta": 101.39}, "sites": [["Co", "2a", 0, 0, 0], ["Ni", "4i", 0.3348, 0, 0.6679], ["Ir", "2c", 0, 0, 0.5], ["Ir", "4i", 0.333, 0, 0.1663]], "relaxed_in": "r²SCAN", "starting_structure": "a calculated one from the Alexandria database"}, "ground_state": {"method": "r²SCAN", "program": "dft", "energy_above_hull_meV_per_atom": 34}, "notes_on_the_results": {"notes": ["By their coarse meshes of k-points, the list's energies can be several meV off.", "The polarisation is averaged over about 0.1 eV, and is negative since it favours the minority spin.", "This is the lowest state found from 14 collinear starts. The list's distances and energies, per Co or Ni atom, are from rougher runs with fewer k-points, on the structure relaxed from parallel spins. With the two compared states relaxed and with the full k-points, the best other state of short period (spins opposed in none of the Co–Ni pairs at 2.64 Å, all of Ni–Ni at 2.68 Å and all at 4.44 Å) lies 15.7 meV per Co or Ni atom higher. An order that turns over less often, as with two layers up and two down, or unevenly, as with one spin in four, lies closer to parallel spins, at +8.1 meV per Co or Ni atom with the full k-points, but isn't counted as the best other state. The list leaves out further states, from +20 up."]}}